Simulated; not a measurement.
{"formula": "Zn2TeSe", "space_group": "P-4m2", "property": "Seebeck coefficient against doping and temperature", "of": {"carriers": "holes"}, "method": {"name": "Boltzmann equation at a constant relaxation time, on HSE06's bands with spin–orbit coupling, as our own script fitted them to its levels and r²SCAN's", "program": "The DFT code and BoltzTraP2 26.3.1"}, "notes": ["BoltzTraP2 interpolated the bands from 168 k-points that symmetry leaves distinct, and misses further points near the edges by about 1 meV.", "Each mass is that of one parabolic band with as many holes and the same conductivity or Seebeck coefficient.", "The values without an axis are for grains of all orientations side by side.", "While one sign of carrier conducts, the coefficient depends on how the relaxation time changes with energy, and not on its length. The second set of values has scattering in proportion to the density of states, which in doped crystals missed measurements by more, nearly always falling short, and sometimes had the wrong sign.", "Doping only moves the Fermi level in the static crystal's bands, which is crude at 10²¹ per cm³. Phonon drag and polarons are left out, and whether the crystal can be so doped or so heated isn't calculated.", "The remaining notes are on the crystal's structure and ground state.", "The gap in r²SCAN+rVV10 is typically 20 to 30% too narrow, by our tests.", "With spin–orbit coupling a gap in r²SCAN+rVV10 is usually too narrow, so it needn't be nearer the real one than the gap without."], "caution": "Some of these results are doubtful; see the notes after them.", "values": {"net_doping_per_cm3": [1e+18, 1e+19, 1e+20, 1e+21], "seebeck_coefficient_microvolt_per_K": {"300 K": [380, 206, 103, 33], "600 K": [532, 341, 180, 68], "900 K": [616, 420, 238, 104]}, "seebeck_coefficient_with_scattering_by_density_of_states_microvolt_per_K": {"300 K": [282, 109, 42, 8], "600 K": [412, 223, 90, 20], "900 K": [496, 302, 138, 35]}, "seebeck_coefficient_by_axis_microvolt_per_K": {"a": {"300 K": [372, 198, 100, 34], "600 K": [525, 334, 178, 71], "900 K": [613, 417, 238, 109]}, "c": {"300 K": [411, 234, 111, 30], "600 K": [552, 358, 185, 62], "900 K": [622, 425, 238, 92]}}, "conductivity_over_relaxation_time_1e18_per_ohm_m_s": {"300 K": [0.065, 0.59, 4.6, 39], "600 K": [0.051, 0.5, 4.5, 38], "900 K": [0.045, 0.45, 4.3, 37]}, "conductivity_over_relaxation_time_by_axis_1e18_per_ohm_m_s": {"a": {"300 K": [0.076, 0.68, 4.9, 42], "600 K": [0.056, 0.54, 4.8, 41], "900 K": [0.049, 0.49, 4.6, 40]}, "c": {"300 K": [0.041, 0.4, 4.0, 34], "600 K": [0.04, 0.4, 3.9, 33], "900 K": [0.038, 0.38, 3.7, 31]}}, "undoped_seebeck_coefficient_microvolt_per_K": {"900 K": -571}, "undoped_seebeck_coefficient_with_scattering_by_density_of_states_microvolt_per_K": {"900 K": -954}, "undoped_seebeck_coefficient_by_axis_microvolt_per_K": {"a": {"900 K": -534}, "c": {"900 K": -647}}, "undoped_conductivity_over_relaxation_time_1e18_per_ohm_m_s": {"900 K": 6.5e-05}, "undoped_conductivity_over_relaxation_time_by_axis_1e18_per_ohm_m_s": {"a": {"900 K": 6.5e-05}, "c": {"900 K": 6.4e-05}}, "undoped_carriers_of_each_sign_per_cm3": {"900 K": 310000000000000.0}, "fermi_level_below_the_valence_band_top_eV": {"300 K": [-0.04, 0.02, 0.13, 0.4], "600 K": [-0.17, -0.04, 0.11, 0.39], "900 K": [-0.32, -0.14, 0.06, 0.37]}, "conductivity_mass_in_electron_masses": {"300 K": [0.44, 0.48, 0.61, 0.72], "600 K": [0.56, 0.57, 0.62, 0.74], "900 K": [0.62, 0.62, 0.65, 0.76]}, "seebeck_mass_in_electron_masses": {"300 K": [0.41, 0.47, 0.81, 1.1], "600 K": [0.68, 0.7, 0.87, 1.2], "900 K": [0.86, 0.87, 0.95, 1.3]}, "highest_power_factor_over_relaxation_time_1e10_W_per_m_K2_s": {"300 K": 5.5, "600 K": 18, "900 K": 40}, "doping_at_that_power_factor_per_cm3": {"300 K": 2e+20, "600 K": 4e+20, "900 K": 1e+21}, "seebeck_coefficient_at_that_power_factor_microvolt_per_K": {"300 K": 75, "600 K": 100, "900 K": 104}, "with_a_coefficient_of_at_least_100_microvolt_per_K": {"highest_power_factor_over_relaxation_time_1e10_W_per_m_K2_s": {"300 K": 5.0}, "doping_at_that_power_factor_per_cm3": {"300 K": 1e+20}, "seebeck_coefficient_at_that_power_factor_microvolt_per_K": {"300 K": 101}}, "gap_of_these_bands_eV": 1.73}, "structure": {"cell": {"a": 4.152, "c": 5.847}, "sites": [["Zn", "2g", 0, 0.5, 0.2686], ["Te", "1a", 0, 0, 0], ["Se", "1c", 0.5, 0.5, 0.5]], "relaxed_in": "r²SCAN+rVV10", "starting_structure": "an ordered model of a disordered alloy, made by putting other elements into a structure from the Materials Project or the Crystallography Open Database and relaxing it with the learned potential PET-OMat"}, "ground_state": {"method": "r²SCAN+rVV10", "program": "dft", "energy_above_hull_meV_per_atom": 25, "magnetic_order": "none"}, "notes_on_the_results": {"notes": ["The bands are r²SCAN's, corrected by a fit to HSE06's own levels at 63 k-points. Near the edges the fit misses a point that is left out of it by about 1 meV, on average.", "The bands have a gap of 1.73 eV, against a gap of 1.29 eV in r²SCAN with spin–orbit coupling.", "Within 0.3 eV of their top, the valence bands have maxima at Γ (one valley) and at Γ (one valley, 0.12 eV lower).", "The undoped values hang on the gap, and the coefficient above all on the assumption that electrons and holes have the same relaxation time. At 900 K they hold only for a perfect crystal, since a real one's defects can outnumber so few carriers. At 900 K the coefficient can be tens of μV/K off, since the sums count no state over 18 kT from the Fermi level. At 300 and 600 K the gap is too wide for the sums to give them.", "The highest power factor is sought among the dopings of 10¹⁷ to 10²¹ per cm³ that give the coefficient the carriers' own sign, and leave the Fermi level within 0.5 eV of the gap. At 900 K it is still rising at one of those limits. At 300 K its coefficient is under 100 μV/K in size, so the carriers' own conduction of heat would leave a poor thermoelectric.", "The remaining notes are on the crystal's structure and ground state.", "Another structure of this formula, one from Alexandria in space group I-42d, lies 11 meV per atom below the crystal."], "on_the_method": {"known_error": "In our only tests with gaps over 1 eV in r²SCAN, on three oxides and TiCoSb, whose gaps reach 2.2 eV, it fell short of all 14 measured coefficients, typically by a third."}}, "run_times": {"this_property": ["r²SCAN single point, 2 runs (4 atoms): 8 s (96 k-points) and 14 s (392 k-points) on 4 vCPUs (Intel Xeon).", "r²SCAN single point with band energies, 2 runs (4 atoms, 96 k-points): 7 s (bands at 3 k-points) and 19 s (bands at 78 k-points) on 4 vCPUs (Intel Xeon).", "r²SCAN+SOC single point with band energies, 7 runs (4 atoms, 96 k-points): from 8 s (bands at 7 k-points) to 23 s (bands at 83 k-points) on 4 vCPUs, summing to 96 s.", "Gaussian-process model of a hybrid's correction to the bands, 3 runs: 1 s each on 4 vCPUs (AMD EPYC), summing to 3 s.", "HSE06+SOC single point with band energies, 2 runs (4 atoms, 64 k-points, light settings): 34 s (bands at 20 k-points) and 55 s (bands at 28 k-points) on 16 vCPUs (AMD EPYC).", "BoltzTraP2, band interpolation and Boltzmann transport (4 atoms, 8 bands, 168 irreducible k-points): 12 s on 4 vCPUs (AMD EPYC).", "BoltzTraP2, band interpolation and search for valleys (4 atoms, 8 bands, 168 irreducible k-points): 11 s on 4 vCPUs (AMD EPYC).", "Together these used 35 vCPU-minutes."]}}